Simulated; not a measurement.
{"formula": "Zn4BeS5", "space_group": "I-4m2", "property": "point defect", "of": {"defect": "Zn vacancy", "site": ["Zn", "4e", 0, 0, 0.1981]}, "method": {"name": "HSE06 supercell at one k-point, with the atoms held where r²SCAN left them after a search in PBEsol, and corrected for its size", "program": "VASP 6.6.1, with our DFT code for the band gap and the permittivities, and pydefect 0.10.1 for the correction", "known_error": "This sort of defect wasn't checked systematically, but donors' levels deeper than 0.1 eV were 0.3 eV from measured ones on average, and anion vacancies' 0.5 eV; it binds localised holes less deeply than our study in r²SCAN, by up to 2 eV in the widest gaps."}, "notes": ["The remaining notes are on the crystal's structure and ground state.", "The gap in r²SCAN is typically 20 to 30% too narrow, by our tests."], "caution": "Some of these results are doubtful; see the notes after them.", "structure": {"cell": {"a": 3.726, "c": 26.625}, "sites": [["Zn", "4e", 0, 0, 0.1981], ["Zn", "4e", 0, 0, 0.4057], ["Be", "2a", 0, 0, 0], ["S", "2c", 0, 0.5, 0.25], ["S", "4f", 0, 0.5, 0.042], ["S", "4f", 0, 0.5, 0.6462]], "relaxed_in": "r²SCAN", "starting_structure": "a calculated one, made by putting other elements into a structure from the Materials Project or the Crystallography Open Database and relaxing it with the learned potential PET-OMat"}, "values": {"stable_charges": null, "transition_levels": null}, "ground_state": {"method": "r²SCAN", "program": "our DFT code", "energy_above_hull_meV_per_atom": 22, "magnetic_order": "none"}, "notes_on_the_results": {"notes": ["Charges from +4 to −2 were calculated, in a supercell of 90 atoms whose images lie 11.2 Å apart. There, at one mean-value k-point, away from Γ, VASP relaxed 33 defect structures with PBEsol, and then, with r²SCAN, the best at each charge that the defect held. A relaxation stops, often at its first step in the second functional, once it is predicted to gain under 4 meV more in the first or 8 meV in the second, and that gain is counted. One that runs out of steps may have up to 50 meV left. The size correction (after Kumagai and Oba) uses a static permittivity of 8.2 to 8.5 by axis. Of two sites it is on the one that is lowest at a charge of −2, by 0.07 eV in PBEsol. Its other charges were started only there, and on another site its levels may differ.", "VASP then ran HSE06 on eight of the defect's structures and on the perfect cell, with the atoms held. Those are the states that were stable in r²SCAN or might become so, and the hybrid hasn't tested any other charge. The valence-band top is the perfect cell's highest level, moved by r²SCAN's step from its k-point to the true top, and the gap of 3.8 eV is HSE06's by our DFT code.", "Its levels in HSE06 aren't settled, since not every run finished soundly.", "Counting from the valence-band top, the study from r²SCAN's energies, in the same gap, has (+3/+2) at 0.03 eV; (+2/−1) unsettled at 0.45 eV; (−1/−2) at 1.24 eV. That study's energy at a charge of −1 isn't plain r²SCAN's, whose self-interaction tends to spread a carrier. The trapped hole's energy is taken from its orbital, as calculated in the same structure without that carrier.", "These further numbers aren't settled. By HSE06's own states, at +4, +3, +2, +1, 0, −1 and −2, (+2/0) lies 0.51 eV above the valence-band top, the metastable (−1/−2) lies 0.92 eV above the valence-band top and (0/−2) lies 0.93 eV above the valence-band top."]}, "run_times": {"this_property": ["Our DFT code, r²SCAN single point (10 atoms, 49 k-points): 4 s on 4 vCPUs (Intel Xeon 6975P-C).", "Our DFT code, HSE06 single point with band energies (10 atoms, 25 k-points, bands at 3 k-points): 27 s on 16 vCPUs (AMD EPYC).", "Our DFT code, r²SCAN single point with band energies (10 atoms, 144 k-points, bands at 4 k-points): 11 s on 4 vCPUs (AMD EPYC).", "Our DFT code, r²SCAN DFPT Γ-point phonons, permittivity and Born charges with their ground state (10 atoms, 49 k-points, further k-points of its own for the field's response): 24 s on 16 vCPUs (AMD EPYC).", "pydefect, finite-size charge corrections, 45 runs: 2 to 8 s each on 4 vCPUs, summing to 1.9 min.", "Its runs, timed or not, include those on the perfect crystal, and the semilocal search for the defect's structures."]}}